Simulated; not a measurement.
{"what": "The passage of one Na atom through monolayer 1H-WS₂ with a vacancy of one W and all its six S neighbours.", "series": ["Metals through monolayer 1H-WS₂ with a vacancy of one W and all its six S neighbours (the metal changes)", "Na through openings in monolayer 1H-WS₂ (the opening changes)"], "method": "Plane-wave PAW DFT in our DFT code, with a smooth cutoff about 330 eV, Gaussian smearing of 0.01 eV, a dipole correction and a search for lower electronic states at each minimum and top. Structures, and every value that names no other method, are from r²SCAN+rVV10 on Γ alone, at its own lattice constant. The values of HSE06+rVV10, rev-vdW-DF2, RPBE are single points at those structures, and not their own minima or saddles. HSE06's rVV10 has our DFT code's own fitted damping. RPBE has no dispersion. Each value under energies includes the change that r²SCAN+rVV10 gave on a Γ-centred 3×3 k-mesh. The periodic cell is neutral, with one guest, and the sheet free-standing, with no substrate, metal film or field. Energies are static, with no zero-point or thermal terms, and with collinear spin and no spin–orbit coupling.", "search": "The learned potential PET-MAD-S 1.6 proposed the structures: it dropped the atom on up to ten spots of each face (or of one, where they're alike) and put it at 16 random places in the sheet, all within 3.8 Å of the defect's middle, and relaxed 5 ways through, of which 1 had its minima relaxed in DFT. The minima and tops given here were then relaxed in r²SCAN+rVV10, with every atom free and the cell fixed, the tops by a climbing elastic band. The atom was also dropped into the widest channel in r²SCAN+rVV10 itself. The path is the lowest over all those hops, which may be joined through copies by symmetry. Hops that looked far lower than the highest weren't climbed. No search was made for a path on which one of the sheet's atoms goes on in the guest's place, so a lower route may exist. Bands were split at their relaxed dips, which then count as stops. The landings and the path were chosen on the coarser k-mesh. In choosing the deepest minimum, two more within 0.15 eV of the lowest were also compared on the finer one.", "lab_check": "The barriers are unchecked, as we found no measured one for a metal's passage through a known opening. Against related measurements, mostly on supported sheets or bulk crystals, r²SCAN+rVV10 missed two of our marks. Taking a top under the free atom's energy plus 0.3 eV as passable, it gave 4 of 5 reported outcomes (3 of them inferred with DFT's help), but not the only one that was blocked, Au at bilayer silica. For K on graphene it gave a binding 46% (0.46 eV) stronger, and a height just over 7% lower, than those on graphite, against marks of 25% and 7%. It met our marks on 6 bond lengths in graphene's holes (1.2% off on average; 4 are EXAFS fits of N-doped carbon powders) and on adatoms' sites and magnetism (5 of 6 right, but not Co's site).", "known_errors": "The search can miss a lower path or minimum. A second one, with other random starts and twice the effort, moved 5 of 58 random cases' barriers by over 0.1 eV: one down by 0.4 eV (53%), and four up by 8 to 14%. Another learned potential led DFT to a barrier over 0.1 eV lower in 2 of 27 (by 4 to 5%), and to such a deeper minimum in 1 of 28 (by 7% of its binding). Cells about twice as large moved 10 barriers by 0.05 eV on average (1.5% of their mean, but 45% of the smallest), and their binding energies by up to 7%, though the cases that depend most on the k-mesh weren't among them. In 4 cases VASP, on the same structures, differed by up to 0.02 eV in the barrier (at most 8%) and up to 0.13 eV in the binding energy (29% of that one).", "definitions": "A minimum counts if the guest has pulled none of the sheet's atoms from its place and lies within 4.6 Å of the defect's axis, or else only where no other was found. A landing is the lowest such one that an atom dropped from that side relaxed into, which can lie within the sheet, or at which the proposed paths stopped at over 2.1 Å from the middle on that side, if the way from there has the same top. A barrier is the path's top over that landing, so it leaves out the energy to get away again afterwards. The binding energy is the free atom's and the empty sheet's, less that of the deepest minimum that counts, which needn't lie on the path. A height is over the sheet's middle plane, as that lies about the atom. The solid metal is bcc Na. Where the atom slides on from such a landing, over humps of under 0.1 eV, to a minimum that still lies over 0.2 Å on its side, that is the landing instead.", "empty_sheet": {"cell": "W26S48", "unstrained_lattice_constant_A": 3.17, "faces_are_alike": true, "widest_straight_channel_radius_to_the_nuclei_A": 3.11, "cell_moment_muB": {"r²SCAN+rVV10": 4.0, "HSE06+rVV10": 4.0, "rev-vdW-DF2": 2.0, "RPBE": 4.0}, "highest_filled_and_lowest_empty_level_from_the_upper_vacuum_eV": {"r²SCAN+rVV10": [-5.6, -5.21], "HSE06+rVV10": [-5.9, -5.0]}, "about": "This is the lowest form that was found from starts near the plain cut. One whose atoms have hopped to other sites could be lower.", "largest_move_as_the_opening_relaxed_A": 0.34}, "free_atom_moment_muB": {"r²SCAN+rVV10": 1.0, "HSE06+rVV10": 1.0, "rev-vdW-DF2": 1.0, "RPBE": 1.0}, "outcome": "From above the atom can stop at a height of 1.7 Å, but a way that never rises more than 0.1 eV above that leads on to a minimum that is 0.05 eV lower, in r²SCAN+rVV10 on the coarser k-mesh, if the spin changes freely. So that minimum is taken as the landing. In r²SCAN+rVV10 the opening holds the atom 2.2 eV more tightly than the perfect sheet does, so getting away costs more than passing.", "energies": {"barrier_from_above_eV": {"r²SCAN+rVV10": 0.38, "HSE06+rVV10": 0.29, "rev-vdW-DF2": 0.33, "RPBE": 0.41}, "binding_energy_eV": {"r²SCAN+rVV10": 3.25, "HSE06+rVV10": 3.21, "rev-vdW-DF2": 2.95, "RPBE": 2.78}, "top_over_the_free_atom_eV": {"r²SCAN+rVV10": -2.87, "HSE06+rVV10": -2.92, "rev-vdW-DF2": -2.62, "RPBE": -2.37}, "deepest_minimum_over_the_solid_metal_eV": {"r²SCAN+rVV10": -2.12}, "top_over_the_solid_metal_eV": {"r²SCAN+rVV10": -1.74}, "deepest_minimum_over_an_adatom_on_the_perfect_sheet_eV": {"r²SCAN+rVV10": -2.2, "HSE06+rVV10": -2.25, "rev-vdW-DF2": -2.19, "RPBE": -2.37}, "top_over_an_adatom_on_the_perfect_sheet_eV": {"r²SCAN+rVV10": -1.83, "HSE06+rVV10": -1.96, "rev-vdW-DF2": -1.86, "RPBE": -1.96}}, "agreement": {"barrier_from_above": "The 4 functionals span 0.12 eV (32% of r²SCAN+rVV10's value), and agree on the sign.", "binding_energy": "The 4 functionals span 0.47 eV (14% of r²SCAN+rVV10's value), and agree on the sign.", "top_over_the_free_atom": "The 4 functionals span 0.55 eV (19% of r²SCAN+rVV10's value), and agree on the sign."}, "rates": {"about": "log₁₀ of the passages a second of an atom at the upper landing, by Arrhenius's law with an assumed, and not calculated, attempt frequency of 10¹³ per second. It leaves out getting away on the far side, and the atom's leaving by easier ways.", "at_100_C": {"r²SCAN+rVV10": 7.9, "HSE06+rVV10": 9.1, "rev-vdW-DF2": 8.5, "RPBE": 7.5, "spread_in_decades": 1.6}, "at_400_C": {"r²SCAN+rVV10": 10.2, "HSE06+rVV10": 10.8, "rev-vdW-DF2": 10.5, "RPBE": 9.9, "spread_in_decades": 0.9}}, "landing_from_above": {"height_A": 1.51, "nearest_neighbours_A": {"S": [3.32, 3.33, 3.33], "W": [3.45, 3.45, 3.45, 3.45, 3.45, 3.45]}, "guest_hirshfeld_moment_muB": 0.06, "guest_bader_charge_e": 0.85, "largest_move_of_a_sheet_atom_A": 0.04, "cell_moment_muB": {"r²SCAN+rVV10": 5.0, "HSE06+rVV10": 5.0, "rev-vdW-DF2": 5.0, "RPBE": 5.0}, "highest_filled_and_lowest_empty_level_from_the_upper_vacuum_eV": {"r²SCAN+rVV10": [-5.5, -5.09], "HSE06+rVV10": [-5.65, -4.89]}}, "top_of_the_path": {"height_A": -0.0, "nearest_neighbours_A": {"W": [3.13, 3.13, 3.13, 3.13, 3.13, 3.13]}, "guest_hirshfeld_moment_muB": 0.12, "guest_bader_charge_e": 0.76, "largest_move_of_a_sheet_atom_A": 0.05, "cell_moment_muB": {"r²SCAN+rVV10": 5.0, "HSE06+rVV10": 5.0, "rev-vdW-DF2": 5.0, "RPBE": 5.0}, "highest_filled_and_lowest_empty_level_from_the_upper_vacuum_eV": {"r²SCAN+rVV10": [-5.66, -5.23], "HSE06+rVV10": [-5.82, -5.06]}, "energy_of_bending_the_sheet_alone_eV": 0.04}, "path": {"about": "From above to below, in r²SCAN+rVV10, without the finer mesh. Energies count from the landing from above, and the images' include the smearing's entropy.", "steps": [{"minimum_eV": 0.0, "height_A": 1.51, "nearest_neighbours_A": {"S": [3.32, 3.33, 3.33], "W": [3.45, 3.45, 3.45, 3.45, 3.45, 3.45]}}, {"hop": "climbed", "top_eV": 0.37, "images_height_A": [1.51, 0.76, -0.0, -0.48, -1.05, -1.51], "images_eV": [0.0, 0.18, 0.37, 0.28, 0.08, 0.0], "images_cell_moment_muB": [5.0, 5.0, 5.0, 5.0, 5.0, 5.0]}, {"minimum_eV": 0.0, "height_A": -1.51, "nearest_neighbours_A": {"S": [3.32, 3.33, 3.33], "W": [3.45, 3.45, 3.45, 3.45, 3.45, 3.45]}}], "crosses_this_far_from_the_axis_A": 0.0}, "structures": {"about": "Cartesian positions in Å, from r²SCAN+rVV10, of the guest and of 24 of the sheet's atoms about its way.", "cell": [[14.265, 8.236, 0.0], [-14.265, 8.236, 0.0], [0.0, 0.0, 17.0]], "empty": ["W 3.11 -0.20 0.00", "S 4.69 -0.93 1.57", "S 4.69 -0.93 -1.57", "S -2.88 1.66 1.50", "S -2.88 1.66 -1.50", "W -1.35 2.82 0.00", "S -1.54 4.54 1.58", "S -1.54 4.54 -1.58", "W 1.37 2.82 0.00", "S 2.90 1.68 1.51", "S 2.90 1.68 -1.51", "S 1.55 4.55 1.58", "S 1.55 4.55 -1.58", "W -1.76 -2.60 0.00", "S -0.01 -3.35 1.51", "S -0.01 -3.35 -1.51", "W 1.73 -2.59 0.00", "S 3.15 -3.60 1.57", "S 3.15 -3.60 -1.57", "S -3.16 -3.61 1.58", "S -3.16 -3.61 -1.58", "S -4.70 -0.94 1.58", "S -4.70 -0.94 -1.58", "W -3.11 -0.24 0.00"], "landing_from_above": ["Na 0.00 0.00 1.50", "W 3.10 -0.20 -0.01", "S 4.69 -0.93 1.57", "S 4.70 -0.93 -1.58", "S -2.88 1.66 1.53", "S -2.91 1.68 -1.53", "W -1.37 2.78 -0.01", "S -1.54 4.52 1.57", "S -1.55 4.54 -1.58", "W 1.37 2.78 -0.01", "S 2.88 1.66 1.53", "S 2.91 1.68 -1.53", "S 1.54 4.52 1.57", "S 1.55 4.54 -1.58", "W -1.72 -2.58 -0.01", "S 0.00 -3.32 1.53", "S 0.00 -3.36 -1.53", "W 1.72 -2.58 -0.01", "S 3.15 -3.59 1.57", "S 3.15 -3.61 -1.58", "S -3.15 -3.59 1.57", "S -3.15 -3.61 -1.58", "S -4.69 -0.93 1.57", "S -4.70 -0.93 -1.58", "W -3.10 -0.20 -0.01"], "top_of_the_path": ["Na 0.00 0.00 0.00", "W 3.13 -0.20 0.00", "S 4.71 -0.93 1.58", "S 4.71 -0.93 -1.58", "S -2.92 1.68 1.52", "S -2.92 1.68 -1.52", "W -1.39 2.81 0.00", "S -1.55 4.54 1.58", "S -1.55 4.54 -1.58", "W 1.39 2.81 0.00", "S 2.92 1.68 1.52", "S 2.92 1.68 -1.52", "S 1.55 4.54 1.58", "S 1.55 4.54 -1.58", "W -1.74 -2.61 0.00", "S 0.00 -3.37 1.52", "S 0.00 -3.37 -1.52", "W 1.74 -2.61 0.00", "S 3.16 -3.61 1.58", "S 3.16 -3.61 -1.58", "S -3.16 -3.61 1.58", "S -3.16 -3.61 -1.58", "S -4.71 -0.93 1.58", "S -4.71 -0.93 -1.58", "W -3.13 -0.20 0.00"]}, "run_times": ["relaxation with r²SCAN+rVV10 in our DFT code (3 atoms): 5 s on 8 vCPUs (AMD EPYC).", "starting structures, relaxed by the learned potential PET-MAD-S 1.6 (74 atoms): 61 s on 4 vCPUs (AMD EPYC).", "r²SCAN+rVV10 relaxations in our DFT code, with searches for lower electronic states, 22 runs (74 to 75 atoms): 188 to 1,091 s each on 16 vCPUs (AMD EPYC, Intel Xeon).", "a search for resting places and paths, by the learned potential PET-MAD-S 1.6 (75 atoms): 621 s on 8 vCPUs (Intel Xeon).", "r²SCAN+rVV10 climbing elastic band in our DFT code, with a search for lower electronic states at its top, 2 runs (75 atoms): 813 to 2,767 s each on 16 vCPUs (AMD EPYC, AMD EPYC 9755).", "single points in our DFT code, with searches for lower electronic states, by r²SCAN+rVV10, rev-vdW-DF2, RPBE, 6 runs (1 to 75 atoms): 23 to 1,368 s each on 16 vCPUs (AMD EPYC, AMD EPYC 9755, Intel Xeon).", "HSE06+rVV10 single point in our DFT code, started from r²SCAN+rVV10's, with searches for lower electronic states, 2 runs (75 atoms): 30 to 36 s each on one H100.", "single points in our DFT code, with searches for lower electronic states, by r²SCAN+rVV10 (74 atoms): 180 s on 16 vCPUs (Intel Xeon).", "HSE06+rVV10 single point in our DFT code, started from r²SCAN+rVV10's, with searches for lower electronic states, 2 runs (1 to 74 atoms): 13 to 67 s each on one H200.", "r²SCAN+rVV10 relaxation of the solid metal in our DFT code (1 atoms): 6 s on 8 vCPUs (AMD EPYC)."]}